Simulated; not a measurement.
{"formula": "CsPbCl3", "space_group": "Pnma", "property": "surface energy and band edges", "of": {"face": "(1 0 0)", "termination": "2 Cl, with Cs at 1.14 Å beneath it as cut"}, "method": {"name": "r²SCAN+rVV10 on a slab", "program": "dft"}, "notes": ["The cut breaks 7.0 Cs–Cl (3.53 to 3.79 Å) and 4.6 Pb–Cl (2.86 Å) bonds per nm², for the two new faces together.", "The slab is bare and stoichiometric. A learned potential (PET-OMat) chose its cut and starting positions, from which r²SCAN+rVV10 relaxed it.", "The values leave out spin–orbit coupling.", "The remaining notes are on the crystal's structure and ground state.", "Without spin–orbit coupling, the gap in r²SCAN+rVV10 of a halide of Tl or Pb is typically about 10% too narrow.", "With spin–orbit coupling a gap in r²SCAN+rVV10 is usually too narrow, so it needn't be nearer the real one than the gap without."], "caution": "Some of these results are doubtful; see the notes after them.", "values": {"surface_energy_J_per_m2": null, "ionisation_energy_eV": null, "electron_affinity_eV": null}, "structure": {"cell": {"a": 8.013, "b": 11.23, "c": 7.682}, "sites": [["Cs", "4c", 0.0592, 0.25, 0.4824], ["Pb", "4a", 0, 0, 0], ["Cl", "4c", 0.4925, 0.25, 0.5655], ["Cl", "8d", 0.2011, 0.5343, 0.6971]], "relaxed_in": "r²SCAN+rVV10", "starting_structure": "a calculated one from the Open Quantum Materials Database", "slab": {"atoms": 40, "thickness_A": 16.0, "surface_cell": {"a": 7.68, "b": 11.23, "gamma": 90.0}}}, "ground_state": {"method": "r²SCAN+rVV10", "program": "dft", "energy_above_hull_meV_per_atom": 10, "magnetic_order": "none"}, "notes_on_the_results": {"notes": ["More than 3.5 Å below the face, neighbouring atoms move 0.7 Å against each other as the slab relaxes, so it may no longer be a piece of this crystal. So its figures are unreliable, and none is given as a value."], "on_the_method": {"known_error": "None applies, since it gives no value."}}, "run_times": {"this_property": ["The learned potential PET-OMat, first guess at the structure, which DFT may not use (20 atoms): 12 s on 4 vCPUs (AMD EPYC).", "The learned potential PET-OMat, screening and relaxations of candidate slabs, 3 runs (at most 128 atoms): from 51 s (1 face) to 7.3 min (12 faces) on 16 vCPUs (AMD EPYC), summing to 9.9 min.", "r²SCAN+rVV10 relaxation in a fixed cell, 5 runs (cell with vacuum): from 35 s (20 atoms, 6 k-points, 5 steps) to 78 s (40 atoms, 6 k-points, 8 steps) on 16 vCPUs (Intel Xeon), summing to 4.4 min.", "r²SCAN+rVV10 single point, 5 runs (cell with vacuum): from 10 s (20 atoms, 9 k-points) to 40 s (40 atoms, 9 k-points) on 16 vCPUs (Intel Xeon), summing to 2.1 min.", "r²SCAN+rVV10 single point, 5 runs (20 atoms): from 18 s (18 k-points) to 49 s (9 k-points, cell with vacuum) on 4 vCPUs (Intel Xeon), summing to 2.7 min.", "r²SCAN+rVV10 single point with band energies (40 atoms, 9 k-points, bands at 16 k-points, cell with vacuum): 25 s on 16 vCPUs (AMD EPYC).", "r²SCAN+rVV10 single point with band energies (20 atoms, 18 k-points, bands at 1 k-point): 30 s on 4 vCPUs (Intel Xeon).", "HSE06 single point with band energies (20 atoms, 18 k-points, bands at 1 k-point): 41 s on 32 vCPUs (Intel Xeon).", "HSE06 single point (20 atoms, 4 k-points, cell with vacuum): 45 s on 16 vCPUs (Intel Xeon).", "Together these used 5.3 vCPU-hours.", "These runs were for 4 cuts of its faces together."]}}